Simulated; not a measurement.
{"formula": "Sm3Si2O6Cl5", "space_group": "C2/m", "property": "effective masses", "method": {"name": "r²SCAN without spin–orbit coupling or phonons, as the bare bands' conductivity masses, averaged over each edge's carriers at 300 K", "program": "Our DFT code and BoltzTraP2 26.3.1"}, "notes": ["A carrier's mass is the harmonic mean over directions.", "The distance to the next band is the least at one k-point, among the states within 0.1 eV of the edge.", "Real 4f levels, which are left out, can lie within the gap, and then take the place of a band edge.", "Coordinates of k are in the reciprocal axes of the conventional cell.", "The remaining notes are on the crystal's structure and ground state.", "Sm is calculated as trivalent, with its 4f electrons held in the core, so their moment and levels are left out. Its PAW file is pslibrary's, regenerated with an added f projector that was set by agreement with VASP.", "Sm's empty 4f level may really lie below the conduction band, and narrow the gap.", "The gap in r²SCAN is usually too narrow, unless a real 4f level lies inside it."], "caution": "Some of these results are doubtful; see the notes after them.", "structure": {"cell": {"a": 10.64, "b": 10.579, "c": 11.913, "beta": 103.1}, "sites": [["Sm", "4e", 0.25, 0.25, 0], ["Sm", "8j", 0.1665, 0.248, 0.6687], ["Si", "8j", 0.036, 0.1445, 0.1419], ["O", "4g", 0, 0.1465, 0], ["O", "4i", 0.0464, 0, 0.1865], ["O", "8j", 0.086, 0.2155, 0.828], ["O", "8j", 0.1736, 0.2147, 0.1719], ["Cl", "4i", 0.2314, 0, 0.6684], ["Cl", "4i", 0.3157, 0, 0.0036], ["Cl", "4i", 0.3819, 0, 0.3588], ["Cl", "8j", 0.106, 0.2127, 0.4203]], "relaxed_in": "r²SCAN", "starting_structure": "a calculated one from the Materials Project"}, "values": {"electron_mass_mₑ": 1.7, "electron_masses_by_direction_mₑ": {"along b": 0.68, "along a": 4.6, "normal to the ab plane": 20}, "electron_density_of_states_mass_mₑ": 2.9, "effective_density_of_conduction_states_at_300_K_per_cm3": 1.2e+20, "conduction_bottom_at": "zone-boundary point k = (1, 0, −0.5)", "distance_to_the_next_conduction_band_eV": 0.27, "hole_mass_mₑ": 6.0, "hole_masses_by_direction_mₑ": {"along b": 4.4, "at 3° from c": 4.7, "at 3° from the normal to the bc plane": 18}, "hole_density_of_states_mass_mₑ": 6.3, "effective_density_of_valence_states_at_300_K_per_cm3": 4e+20, "valence_top_at": "Γ", "distance_to_the_next_valence_band_eV": 0.0}, "ground_state": {"method": "r²SCAN", "program": "our DFT code", "energy_above_hull_meV_per_atom": 12, "magnetic_order_without_4f_moments": "none"}, "notes_on_the_results": {"on_the_method": {"known_error": "We have no test on bands as narrow as its holes', whose masses depend strongly on the functional, and whose real carriers often hop as small polarons."}}, "run_times": {"this_property": ["Our DFT code, r²SCAN single point with band energies, 5 runs (32 atoms, 18 k-points): from 19 s (bands at 32 k-points) to 61 s (bands at 320 k-points) on 16 vCPUs (AMD EPYC), summing to 4.0 min.", "BoltzTraP2, band interpolation and Boltzmann transport (32 atoms, 13 bands, 479 irreducible k-points): 5 s on 4 vCPUs (AMD EPYC).", "Together these used 64 vCPU-minutes."]}}